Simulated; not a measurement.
{"formula": "MgIr3B", "space_group": "P-62m", "property": "electric field gradients and quadrupole couplings", "method": {"name": "r²SCAN", "program": "dft", "known_error": "These runs use's own PAW data, which differ from the ground state's."}, "notes": ["The gradients are for atoms at rest. Vzz is the tensor's principal value of largest size. A coupling is the size of eQVzz/h, for the isotope's tabulated quadrupole moment Q (Stone, IAEA, INDC(NDS)-0833, 2021). A site's number counts its element's sites in the structure's order.", "Spin–orbit coupling is left out, which can move the gradients at and beside Ir. In our tests it moved some heavy elements' by next to nothing, and Bi's in Bi₂Se₃ by over half."], "caution": "Some of these results are doubtful; see the notes after them.", "structure": {"cell": {"a": 9.055, "c": 2.826}, "sites": [["Mg", "3f", 0.3706, 0, 0], ["Ir", "3f", 0.821, 0, 0], ["Ir", "6k", 0.1661, 0.6894, 0.5], ["B", "1b", 0, 0, 0.5], ["B", "2c", "1/3", "2/3", 0]], "relaxed_in": "r²SCAN", "starting_structure": "a calculated one, made by putting other elements into a structure from the Materials Project or the Crystallography Open Database and relaxing it with the learned potential PET-OMat"}, "values": {"sites": {"Mg": {"Vzz_1e21_V_per_m2": 0.96, "asymmetry": 0.71, "isotope": "25Mg", "quadrupole_coupling_size_MHz": 4.61, "highest_NQR_line_MHz": 1.28}, "Ir1": {"Vzz_1e21_V_per_m2": -12.8, "asymmetry": 0.78, "Vzz_axis": "at right angles to c", "isotope": "191Ir", "quadrupole_coupling_size_MHz": 253, "highest_NQR_line_MHz": 139}, "Ir2": {"Vzz_1e21_V_per_m2": -13.5, "asymmetry": 0.76, "Vzz_axis": "at right angles to c", "isotope": "191Ir", "quadrupole_coupling_size_MHz": 266, "highest_NQR_line_MHz": 146}, "B1": {"Vzz_1e21_V_per_m2": -0.05, "asymmetry": 0.0, "isotope": "11B", "quadrupole_coupling_size_MHz": 0.05, "highest_NQR_line_MHz": 0.025}, "B2": {"Vzz_1e21_V_per_m2": -0.22, "asymmetry": 0.0, "isotope": "11B", "quadrupole_coupling_size_MHz": 0.219, "highest_NQR_line_MHz": 0.11}}}, "ground_state": {"method": "r²SCAN", "program": "dft", "energy_above_hull_meV_per_atom": 10, "magnetic_order": "none"}, "notes_on_the_results": {"notes": ["By Löwdin's projections in the DFT code, Ir1's d orbitals hold 7.93 electrons, and dxy + dx²−y² − (dxz + dyz)/2 − dz² is +0.16, with z along the axis of Vzz; Ir2's d orbitals hold 8.04 electrons, and dxy + dx²−y² − (dxz + dyz)/2 − dz² is +0.18, with z along the axis of Vzz. These counts move charge from anions to cations, so they compare only between sites with like neighbours, and to about 0.03 electron. A positive imbalance makes Vzz more positive, but uneven p orbitals, which aren't counted, often outweigh it.", "The gradient at Ir1 and Ir2 is less sure than the known error says.", "At Mg, B1 and B2, a coarser mesh of k-points may change the gradient by up to a quarter, or by 0.04 × 10²¹ V/m² where it is small."]}, "run_times": {"this_property": ["r²SCAN single point with electric field gradients (15 atoms, 1,078 k-points): 1.9 min on 4 vCPUs (Intel Xeon).", "r²SCAN single point with electric field gradients on a coarser k-mesh as a check (15 atoms, 612 k-points): 85 s on 4 vCPUs (Intel Xeon).", "r²SCAN single point (15 atoms, 612 k-points): 53 s on 4 vCPUs (AMD EPYC).", "Together these used 17 vCPU-minutes."]}}